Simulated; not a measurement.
{"formula": "Cs2Fe(SO4)2·2H2O", "space_group": "P-1", "property": "relaxed structure and formation energy", "method": {"name": "r²SCAN+U (U = 2.5 eV on Fe)", "program": "dft", "known_error": "On oxides and halides with a U in our tests, it missed measured formation enthalpies by 0.03 eV per atom and volumes by 1% on average. Its competing phases and elements may have used any of our builds. Put on one zero, their energies agreed within 0.13 meV per atom in nine of ten, but about one magnetic run in fifty ended in another state."}, "notes": ["DFT took every step of the relaxation. No distortion of lower symmetry was looked for, except any that an order of spins or orbitals brings, so the crystal may be unstable against one.", "The hull is built from a list of measured and predicted phases of these elements, in the same method. Most of those were relaxed by a learned potential and then loosely by DFT, which in a few left the potential's cell as it was.", "The energies of the metals with a U, and of O₂, F₂ and Cl₂, each have a shift that is fitted to measured formation enthalpies.", "The formation energy leaves out zero-point energy, which matters with so much hydrogen.", "A label such as H1 counts that element's sites, in the structure's order.", "The formation energy is relative to bcc Cs, Fe's fitted energy, H₂ molecules, orthorhombic S₈ and O₂'s fitted energy.", "Our list of phases has no other structure of this formula, so none was compared.", "Its gap is called direct or indirect in the zone of the magnetic cell, which is twice as large as the crystal's primitive cell and folds its bands.", "In our tests on oxides, the gap in r²SCAN with a U missed measured ones by 0.5 eV on average, and was about as often too wide as too narrow.", "r²SCAN+U can choose the wrong magnetic order, or give one to a crystal that really has none."], "caution": "Some of these results are doubtful; see the notes after them.", "structure": {"cell": {"a": 5.345, "b": 7.414, "c": 8.068, "alpha": 117.79, "beta": 90.37, "gamma": 108.04}, "sites": [["Cs", "2i", 0.3125, 0.6996, 0.2549], ["Fe", "1a", 0, 0, 0], ["H", "2i", 0.1447, 0.9003, 0.681], ["H", "2i", 0.1605, 0.1655, 0.3742], ["S", "2i", 0.3586, 0.6922, 0.7836], ["O", "2i", 0.0033, 0.0436, 0.288], ["O", "2i", 0.1532, 0.7486, 0.9053], ["O", "2i", 0.2562, 0.4567, 0.6522], ["O", "2i", 0.3933, 0.2481, 0.088], ["O", "2i", 0.412, 0.8181, 0.6811]], "relaxed_in": "r²SCAN+U (U = 2.5 eV on Fe)", "before_relaxation": {"source": "a calculated one from the Open Quantum Materials Database", "space_group": "P-1", "cell": {"a": 5.331, "b": 6.998, "c": 7.507, "alpha": 112.44, "beta": 93.85, "gamma": 107.72}, "sites": [["Cs", "2i", 0.3124, 0.6785, 0.2517], ["Fe", "1a", 0, 0, 0], ["H", "2i", 0.1224, 0.9279, 0.6626], ["H", "2i", 0.1923, 0.1463, 0.3815], ["S", "2i", 0.3507, 0.7023, 0.777], ["O", "2i", 0.0289, 0.0209, 0.2987], ["O", "2i", 0.1436, 0.7436, 0.8989], ["O", "2i", 0.2494, 0.468, 0.6359], ["O", "2i", 0.3977, 0.2456, 0.0852], ["O", "2i", 0.4016, 0.8517, 0.6759]]}}, "values": {"formation_energy_eV_per_atom": -1.659, "energy_above_hull_meV_per_atom": 3, "band_gap_eV": 3.69, "gap_is_direct": true, "least_direct_gap_eV": 3.69, "density_g_per_cm3": 3.45, "volume_Å3_per_atom": 13.92, "magnetic_order": "antiferromagnetic", "kind_of_order_is_decided_in_this_method": true, "net_moment_μB_per_formula_unit": 0.0, "dimensions_of_bonding": 3, "is_polar": false, "nearest_neighbours_Å": {"H–O": 0.97, "S–O": 1.46, "Fe–O": 2.09, "Cs–O": 3.11}, "neighbours": {"Cs": "10 O at 3.11 to 3.71 Å [1 more O at 3.95 Å]", "Fe": "6 O (2 at 2.09, 2 at 2.16 and 2 at 2.19 Å) [FeO₆ octahedron, angles 86 to 94°]", "H1": "1 O at 0.99 Å, facing 1 O at 1.72 Å (O–H···O 167°)", "H2": "1 O at 0.97 Å, facing 1 O at 2.18 Å (O–H···O 138°)", "S": "4 O at 1.46 to 1.50 Å", "O1": "2 H at 0.97 and 0.99 Å (105° apart), 1 Fe at 2.19 Å and 2 Cs at 3.36 and 3.71 Å", "O2 and O4": "1 S at 1.49 to 1.50 Å, 1 Fe at 2.09 to 2.16 Å (S–O–Fe 134°) and 2 Cs at 3.12 to 3.31 Å", "O3 and O5": "1 S at 1.46 to 1.48 Å and 2 Cs at 3.11 to 3.20 Å"}, "shortest_distances_of_other_pairs_Å": {"Cs–S": 3.74}, "lowest_mixture_of_other_formulas": [{"formula": "FeSO4·H2O", "space_group": "C2/c", "share_of_atoms": 0.379, "formation_energy_eV_per_atom": -1.484}, {"formula": "Cs2Fe(SO4)2·6H2O", "space_group": "P2_1/c", "share_of_atoms": 0.326, "formation_energy_eV_per_atom": -1.45, "structure_is_from": "the Materials Project"}, {"formula": "Cs2SO4", "space_group": "Pnma", "share_of_atoms": 0.295, "formation_energy_eV_per_atom": -2.128, "structure_is_from": "the Materials Project"}], "energy_above_that_mixture_meV_per_atom": 3, "lower_form_from_a_second_start": {"space_group": "C2/m", "cell": {"a": 14.513, "b": 5.211, "c": 7.463, "beta": 102.41}, "sites": [["Cs", "4i", 0.3163, 0, 0.2649], ["Fe", "2a", 0, 0, 0], ["H", "8j", 0.0095, 0.1527, 0.332], ["S", "4i", 0.3796, 0, 0.7934], ["O", "4i", 0.0252, 0, 0.7202], ["O", "4i", 0.2849, 0, 0.6753], ["O", "4i", 0.4528, 0, 0.6807], ["O", "8j", 0.109, 0.2687, 0.0864]]}}, "notes_on_the_results": {"notes": ["Through its 6 O, Fe shares corners with 4 S. Through its 4 O, S shares corners with 2 Fe. That count leaves out Cs.", "Started from a learned potential's guess instead, DFT relaxes the crystal into another form, with space group C2/m and 14.51 Å³ per atom, which is 7 meV per atom lower, and which the energy above the hull doesn't count. That form is antiferromagnetic, with moments of up to 3.50 μB within atomic spheres.", "Neighbours in that form: Cs has 11 O at 3.07 to 3.46 Å. Fe has 6 O (4 at 2.11 and 2 at 2.20 Å) [FeO₆ octahedron, angles 83 to 97°]. H has 1 O at 0.98 Å, and faces 1 O at 1.90 Å (O–H···O 152°). S has 4 O (1 at 1.46 and 3 at 1.49 Å). O1 has 2 H at 0.98 Å (109° apart), 1 Fe at 2.20 Å and 2 Cs at 3.46 Å. O2 has 1 S at 1.46 Å and 3 Cs (2 at 3.07 and 1 at 3.19 Å). O3 has 1 S at 1.49 Å and 2 Cs at 3.29 and 3.30 Å. O4 has 1 S at 1.49 Å, 1 Fe at 2.11 Å (S–O–Fe 134°) and 2 Cs at 3.28 and 3.33 Å. The shortest Cs–S distance is 3.81 Å.", "The other values and the later notes are of the crystal, and not of that form.", "Occupations of the d shells' natural orbitals, out of 1 for each spin, with U = 2.5 eV on Fe: Fe, majority 1.00 × 3, 0.99 × 2 and minority 0.99, 0.10, 0.07, 0.03, 0.02.", "The electrons with a U may settle in several states, and this is the lowest that a search found in this cell."]}, "run_times": {"relaxation_and_ground_state": ["The learned potential PET-OMat, first guess at the structure, which DFT may not use (19 atoms): 10 s on 4 vCPUs (AMD EPYC).", "r²SCAN+U single point, 35 runs (spin-polarised): from 10 s (19 atoms, 45 k-points) to 69 s (38 atoms, 80 k-points) on 16 vCPUs, summing to 13 min.", "r²SCAN+U single point, 7 runs (19 atoms, 24 k-points, light settings): from 11 s to 35 s (spin-polarised) on 4 vCPUs (Intel Xeon), summing to 3.0 min.", "r²SCAN+U search for the lowest filling of the orbitals, 2 runs (19 atoms, 12 k-points, spin-polarised, light settings): 61 to 97 s each on 4 vCPUs (Intel Xeon).", "r²SCAN+U search for the lowest filling of the orbitals, 2 runs (38 atoms, 8 k-points, spin-polarised, light settings): 24 to 31 s each on 16 vCPUs (Intel Xeon).", "r²SCAN+U relaxation, 8 runs (spin-polarised): from 21 s (19 atoms, 36 k-points, 7 steps) to 91 s (38 atoms, 24 k-points, 11 steps) on 16 vCPUs, summing to 6.1 min.", "r²SCAN+U single point with band energies, 2 runs (38 atoms, 96 k-points, spin-polarised): 30 s (bands at 44 k-points) and 2.8 min (bands at 106 k-points) on 16 vCPUs.", "Together these used 6.5 vCPU-hours."]}}